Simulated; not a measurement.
{"formula": "YCuSe2", "space_group": "C2/m", "property": "relaxed structure and formation energy", "method": {"name": "r²SCAN", "program": "dft", "known_error": "On compounds other than oxides and halides in our tests, it missed measured formation enthalpies by 0.06 eV per atom and volumes by 1.6% on average. Its competing phases and elements may have used any of our builds. Put on one zero, their energies agreed within 0.13 meV per atom in nine of ten, but about one magnetic run in fifty ended in another state."}, "notes": ["A learned potential took the relaxation's first steps, and DFT finished it. No distortion of lower symmetry was looked for, except any that an order of spins or orbitals brings, so the crystal may be unstable against one.", "The hull is built from a list of measured and predicted phases of these elements, in the same method. Most of those were relaxed by a learned potential and then loosely by DFT, which in a few left the potential's cell as it was.", "In our tests the cohesive energies of 22 transition metals missed by 0.4 eV per atom on average, and a compound carries its elements' errors in proportion.", "A label such as Se1 counts that element's sites, in the structure's order.", "The formation energy is relative to hcp Y (ferromagnetic in r²SCAN, unlike the real metal; the moments lower that metal by about 40 meV per Y atom), fcc Cu and trigonal Se.", "r²SCAN puts Cu's and Ag's filled d levels too high, so such a compound's gap is typically 0.6 to 1.1 eV too narrow, and can close."], "structure": {"cell": {"a": 14.556, "b": 4.07, "c": 7.088, "beta": 117.98}, "sites": [["Y", "4i", 0.2496, 0, 0.255], ["Cu", "4i", 0.0642, 0, 0.4056], ["Se", "4i", 0.1267, 0, 0.7954], ["Se", "4i", 0.3805, 0, 0.7058]], "relaxed_in": "r²SCAN", "before_relaxation": {"source": "a guess, made by putting other elements into another crystal's structure, and relaxing or resizing it with learned potentials", "space_group": "C2/m", "cell": {"a": 14.606, "b": 4.074, "c": 7.115, "beta": 118.26}, "sites": [["Y", "4i", 0.2495, 0, 0.2549], ["Cu", "4i", 0.0642, 0, 0.4052], ["Se", "4i", 0.127, 0, 0.7944], ["Se", "4i", 0.3795, 0, 0.7049]]}}, "values": {"formation_energy_eV_per_atom": -1.431, "energy_above_hull_meV_per_atom": 3, "cohesive_energy_eV_per_atom": 4.7, "band_gap_eV": 1.41, "gap_is_direct": false, "least_direct_gap_eV": 1.48, "density_g_per_cm3": 5.56, "volume_Å3_per_atom": 23.18, "magnetic_order": "none", "dimensions_of_bonding": 3, "is_polar": false, "nearest_neighbours_Å": {"Cu–Se": 2.45, "Y–Se": 2.85}, "neighbours": {"Y": "6 Se (3 at 2.85, 2 at 2.88 and 1 at 2.89 Å) [YSe₆ octahedron]", "Cu": "4 Se (2 at 2.45, 1 at 2.46 and 1 at 2.47 Å) and 1 Cu at 2.76 Å [CuSe₄ tetrahedron, angles 105 to 112°]", "Se1": "2 Cu at 2.46 and 2.47 Å (68° apart) and 3 Y (2 at 2.85 and 1 at 2.89 Å)", "Se2": "2 Cu at 2.45 Å (112° apart) and 3 Y (1 at 2.85 and 2 at 2.88 Å)"}, "shortest_distances_of_other_pairs_Å": {"Y–Cu": 3.34}, "lowest_mixture_of_other_formulas": [{"formula": "Y2Se3", "space_group": "Fddd", "share_of_atoms": 0.625, "formation_energy_eV_per_atom": -2.198, "structure_is_from": "the Materials Project"}, {"formula": "Cu3Se2", "space_group": "P-42_1m", "share_of_atoms": 0.312, "formation_energy_eV_per_atom": -0.191, "structure_is_from": "the Materials Project"}, {"formula": "Cu", "share_of_atoms": 0.062}], "energy_above_that_mixture_meV_per_atom": 3}, "measured": ["Measured on CuYSe2 (trigonal, P-3): density 5.57 g/cm³ (X-ray)."], "notes_on_the_results": {"notes": ["Through its 6 Se, Y shares edges with 6 Y and 3 Cu, and corners with 6 Cu. Through its 4 Se, Cu shares edges with 3 Y and 1 Cu, and corners with 6 Y and 2 Cu (Cu–Se–Cu 112°).", "Another structure of this formula, one built by analogy in space group P2/m, lies 5 meV per atom above the crystal, which counts as a tie, and has nearly the same volume.", "The relaxed crystal is itself among the listed phases, one built by analogy with a form of CuScSe₂.", "No moments survive from a start with parallel spins.", "The band gap is indirect, from Γ to a point near k = (0.93, 0.48, −0.49). The least direct gap lies at Γ. Here k is in the reciprocal axes of the conventional cell."]}, "run_times": {"relaxation_and_ground_state": ["The learned potential PET-MAD, first guess at the structure, which DFT may not use (8 atoms): 14 s on 4 vCPUs (AMD EPYC).", "r²SCAN single point, 2 runs (8 atoms): 13 s (48 k-points, spin-polarised) and 19 s (243 k-points) on 4 vCPUs (AMD EPYC).", "r²SCAN relaxation (8 atoms, 48 k-points, 5 steps): 13 s on 4 vCPUs (AMD EPYC).", "r²SCAN single point with band energies, 3 runs (8 atoms, 48 k-points): from 9 s (bands at 15 k-points) to 27 s (bands at 105 k-points) on 4 vCPUs (AMD EPYC), summing to 46 s.", "Together these used 7.0 vCPU-minutes."]}}